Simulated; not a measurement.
{"formula": "Y(SeO3)F", "space_group": "P2_1/m", "property": "point defect", "of": {"defect": "interstitial O"}, "method": {"name": "HSE06 supercell at one k-point, with the atoms held where r²SCAN left them after a search in PBEsol, and corrected for its size", "program": "VASP 6.6.1, with our DFT code for the band gap and the permittivities, and pydefect 0.10.1 for the correction", "known_error": "This sort of defect wasn't checked systematically, but donors' levels deeper than 0.1 eV were 0.3 eV from measured ones on average, and anion vacancies' 0.5 eV; it binds localised holes less deeply than our study in r²SCAN, by up to 2 eV in the widest gaps."}, "notes": ["Charges from +2 to −2 were calculated, in a supercell of 48 atoms whose images lie 9.6 Å apart. There, at one mean-value k-point, away from Γ, VASP relaxed 23 defect structures with PBEsol, and then, with r²SCAN, the best at each charge that the defect held. A relaxation stops, often at its first step in the second functional, once it is predicted to gain under 4 meV more in the first or 8 meV in the second, and that gain is counted. One that runs out of steps may have up to 50 meV left. The size correction (after Kumagai and Oba) uses a static permittivity of 4.9 to 10.1 by axis.", "VASP then ran HSE06 on six of the defect's structures and on the perfect cell, with the atoms held. Those are the states that were stable in r²SCAN or might become so, and the hybrid hasn't tested any other charge. The valence-band top is the perfect cell's highest level, moved by r²SCAN's step from its k-point to the true top, and the gap of 5.5 eV is HSE06's by our DFT code.", "Only its likeliest places were calculated, so a lower one may have been missed. Only the nearest neighbours are listed, so longer bonds may be left out.", "The remaining notes are on the crystal's structure and ground state.", "A real form can lie above another if it is made at high pressure or temperature. DFT can also misrank two forms, as r²SCAN puts rutile above anatase, and hcp Co above bcc.", "The gap in r²SCAN is typically 20 to 30% too narrow, by our tests."], "caution": "Some of these results are doubtful; see the notes after them.", "structure": {"cell": {"a": 4.387, "b": 7.013, "c": 6.562, "beta": 95.62}, "sites": [["Y", "2e", 0.0397, 0.25, 0.1326], ["Se", "2e", 0.8175, 0.25, 0.6486], ["O", "2e", 0.0777, 0.25, 0.4796], ["O", "4f", 0.0564, 0.574, 0.1806], ["F", "2e", 0.5392, 0.25, 0.1412]], "relaxed_in": "r²SCAN", "starting_structure": "a calculated one from the Materials Project"}, "values": {"host_band_gap_eV": 5.5, "stable_charges": [0, -2], "transition_levels": [{"charges": "0/-2", "above_valence_band_eV": 3.29, "below_conduction_band_eV": 2.2}]}, "ground_state": {"method": "r²SCAN", "program": "our DFT code", "energy_above_hull_meV_per_atom": 11, "magnetic_order": "none"}, "notes_on_the_results": {"notes": ["As the Fermi level rises through the gap, the defect's charge goes from 0 to −2. (0/−2) lies 3.29 eV above the valence-band top and 2.20 eV below the conduction-band bottom. It takes more than one electron at once (negative U), and there the charge −1 lies 0.52 eV higher. No positive state was found to be stable in the gap (though the crossing (+2/0) lies only 0.05 eV inside the valence band).", "Counting from the valence-band top, the study from r²SCAN's energies, in the same gap, has (0/−1) at 3.00 eV; (−1/−2) at 3.18 eV. That study's energy at a charge of −1 isn't plain r²SCAN's, whose self-interaction tends to spread a carrier. The trapped hole's energy is taken from its orbital, as calculated in the same structure without that carrier.", "At a charge of −2, it has 1 Se at 1.74 Å and 1 Y at 2.43 Å, and one O atom has moved 0.9 Å away from it. At a charge of 0, it has 1 Se at 1.61 Å, and one O atom has moved 0.9 Å away from it.", "At a charge of −2, HSE06 leaves a force of 0.9 eV/Å, net of any in the perfect cell, on an atom, so that state might gain up to some tenths of an eV by relaxing. With self-interaction taken out, the study in r²SCAN traps a hole 3.18 eV from the valence-band top, at a charge of −1. Methods can differ by half an eV or more on such a carrier, even on one structure.", "HSE06 often makes so wide a gap too narrow, by a few tenths of an eV or, in the widest, by over 2 eV, so levels may lie further from one edge or both than is given, and one just inside the true gap may be missed.", "The remaining notes are on the crystal's structure and ground state.", "Another structure of this formula, one from the Materials Project in space group P2_1/c, lies 7 meV per atom below the crystal."]}, "run_times": {"this_property": ["Our DFT code, r²SCAN single point (12 atoms, 48 k-points): 6 s on 4 vCPUs (Intel Xeon 6975P-C).", "Our DFT code, HSE06 single point with band energies (12 atoms, 24 k-points, bands at 3 k-points): 42 s on 16 vCPUs (Intel Xeon).", "Our DFT code, r²SCAN single point with band energies (12 atoms, 84 k-points, bands at 4 k-points): 10 s on 4 vCPUs (Intel Xeon 6975P-C).", "Our DFT code, r²SCAN DFPT Γ-point phonons, permittivity and Born charges with their ground state (12 atoms, 48 k-points, further k-points of its own for the field's response): 40 s on 4 vCPUs (AMD EPYC 9R45).", "pydefect, finite-size charge corrections, 29 runs: 2 to 4 s each on 4 vCPUs, summing to 64 s.", "Its runs, timed or not, include those on the perfect crystal, and the semilocal search for the defect's structures."]}}